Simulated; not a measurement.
{"formula": "Ti5RhPt2", "space_group": "P-4m2", "property": "relaxed structure and formation energy", "method": {"name": "r²SCAN", "program": "dft", "known_error": "On alloys and other crystals with few anions or none in our tests, it missed measured formation enthalpies by 0.05 eV per atom and volumes by 1.5% on average. Its competing phases and elements may have used one too. Put on one zero, their energies agreed within 0.13 meV per atom in nine of ten, but about one magnetic run in fifty ended in another state."}, "notes": ["A learned potential took the relaxation's first steps, and DFT finished it. No distortion of lower symmetry was looked for, except any that an order of spins or orbitals brings, so the crystal may be unstable against one.", "The values with spin–orbit coupling rest on a further run, with no atom moved. All the others leave it out.", "The hull is built from a list of measured and predicted phases of these elements, in the same method. Most of those were relaxed by a learned potential and then loosely by DFT, which in a few left the potential's cell as it was.", "In our tests the cohesive energies of 22 transition metals missed by 0.4 eV per atom on average, and a compound carries its elements' errors in proportion.", "The states at the Fermi level are averaged over about 0.1 eV.", "A label such as Ti1 counts that element's sites, in the structure's order.", "The formation energy is relative to ω-Ti (lower in r²SCAN than its usual form), fcc Rh and fcc Pt.", "Our list of phases has no other structure of this formula, so none was compared."], "structure": {"cell": {"a": 4.97, "c": 4.986}, "sites": [["Ti", "1a", 0, 0, 0], ["Ti", "4k", 0.2516, 0.5, 0.2642], ["Rh", "1d", 0, 0, 0.5], ["Pt", "2g", 0, 0.5, 0.7753]], "relaxed_in": "r²SCAN", "before_relaxation": {"source": "a guess, made by putting other elements into another crystal's structure, and relaxing or resizing it with learned potentials", "space_group": "P-4m2", "cell": {"a": 4.989, "c": 4.962}, "sites": [["Ti", "1a", 0, 0, 0], ["Ti", "4k", 0.2497, 0.5, 0.2636], ["Rh", "1d", 0, 0, 0.5], ["Pt", "2g", 0, 0.5, 0.7722]]}}, "values": {"formation_energy_eV_per_atom": -0.822, "energy_above_hull_meV_per_atom": 0, "cohesive_energy_eV_per_atom": 5.85, "band_gap_eV": 0.0, "states_at_fermi_level_per_eV_per_atom": 0.67, "unenhanced_sommerfeld_coefficient_mJ_per_K2_per_mol_of_atoms": 1.57, "density_g_per_cm3": 9.88, "volume_Å3_per_atom": 15.39, "magnetic_order": "none", "formation_energy_with_spin_orbit_eV_per_atom": -0.827, "band_gap_with_spin_orbit_eV": 0.0, "states_at_fermi_level_with_spin_orbit_per_eV_per_atom": 0.66, "dimensions_of_bonding": 3, "is_polar": false, "nearest_neighbours_Å": {"Ti–Ti": 2.47, "Ti–Rh": 2.49, "Ti–Pt": 2.73}, "neighbours": {"Ti1": "2 Rh at 2.49 Å, 4 Pt at 2.73 Å and 8 Ti at 3.08 Å", "Ti2": "8 Ti (2 at 2.47 to 2.50 and 6 at 2.93 to 3.16 Å), 4 Pt (1 at 2.74, 2 at 2.78 and 1 at 2.84 Å) and 2 Rh at 3.02 Å", "Rh": "10 Ti (2 at 2.49 and 8 at 3.02 Å, the nearest two 180° apart) and 4 Pt at 2.84 Å", "Pt": "10 Ti at 2.73 to 2.84 Å and 2 Rh at 2.84 Å [icosahedron]"}, "lowest_mixture_of_other_formulas": [{"formula": "Ti5Pt3", "space_group": "P-4m2", "share_of_atoms": 0.667, "formation_energy_eV_per_atom": -0.866, "structure_is_by_analogy": true}, {"formula": "Ti2Rh", "space_group": "I4/mmm", "share_of_atoms": 0.25, "formation_energy_eV_per_atom": -0.667, "structure_is_from": "the Materials Project"}, {"formula": "TiRh", "space_group": "Cmcm", "share_of_atoms": 0.083, "formation_energy_eV_per_atom": -0.814, "structure_is_by_analogy": true}], "energy_above_that_mixture_meV_per_atom": -11}, "notes_on_the_results": {"notes": ["The relaxed crystal is itself among the listed phases, one built by analogy with a form of Ti₅VPt₂.", "No lower state came from starting with parallel or opposed spins."]}, "run_times": {"relaxation_and_ground_state": ["The learned potential PET-MAD, first guess at the structure, which DFT may not use (8 atoms): 27 s on 4 vCPUs (AMD EPYC).", "r²SCAN single point, 12 runs: from 15 s (8 atoms, 5×5×5 k-mesh, spin-polarised) to 1.9 min (16 atoms, 5×5×5 k-mesh, spin-polarised, light settings) on 4 vCPUs (AMD EPYC), summing to 7.6 min.", "r²SCAN relaxation (8 atoms, 320 k-points, 5 steps): 30 s on 4 vCPUs (AMD EPYC).", "r²SCAN single point with band energies (8 atoms, 360 k-points, bands at 186 k-points): 43 s on 4 vCPUs (AMD EPYC).", "r²SCAN single point with density of states (8 atoms, 128 k-points, 1,024-point k-mesh for the density of states): 15 s on 4 vCPUs (AMD EPYC).", "r²SCAN+SOC single point with density of states (8 atoms, 128 k-points, 1,024-point k-mesh for the density of states): 23 s on 16 vCPUs (AMD EPYC).", "Together these used 44 vCPU-minutes."]}}